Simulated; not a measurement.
{"formula": "Cd2ZnSe2S", "space_group": "Cmc2_1", "property": "point defect", "of": {"defect": "Se vacancy"}, "method": {"name": "DD-RSH-CAM supercell at one k-point, with the atoms held where r²SCAN+rVV10 left them after a search in PBEsol, and corrected for its size", "program": "VASP 6.6.1, with our DFT code for the band gap and the permittivities, and pydefect 0.10.1 for the correction", "known_error": "Seven anion vacancies' levels were 0.2 eV from measured ones on average."}, "notes": ["Charges from +2 to −2 were calculated, in a supercell of 48 atoms whose images lie 9.8 Å apart. There, at one mean-value k-point, away from Γ, VASP relaxed 14 defect structures with PBEsol, and then, with r²SCAN+rVV10, the best at each charge that the defect held. A relaxation stops, often at its first step in the second functional, once it is predicted to gain under 4 meV more in the first or 8 meV in the second, and that gain is counted. One that runs out of steps may have up to 50 meV left. The size correction (after Kumagai and Oba) uses a static permittivity of 9.2 to 9.8 by axis.", "The remaining notes are on the crystal's structure and ground state.", "The gap in r²SCAN+rVV10 is typically 20 to 30% too narrow, by our tests."], "values": {"host_band_gap_eV": 2.58, "stable_charges": [2, 0], "transition_levels": [{"charges": "+2/0", "above_valence_band_eV": 1.39, "below_conduction_band_eV": 1.19}]}, "structure": {"cell": {"a": 12.505, "b": 7.166, "c": 6.708}, "sites": [["Cd", "8b", 0.1588, 0.1754, 0], ["Zn", "4a", 0, 0.3515, 0.4833], ["Se", "8b", 0.1557, 0.1793, 0.6059], ["S", "4a", 0, 0.3563, 0.1348]], "relaxed_in": "r²SCAN+rVV10", "starting_structure": "a calculated one from the Alexandria database"}, "ground_state": {"method": "r²SCAN+rVV10", "program": "our DFT code", "energy_above_hull_meV_per_atom": 22, "magnetic_order": "none"}, "notes_on_the_results": {"notes": ["VASP then ran DD-RSH-CAM on six of the defect's structures and on the perfect cell, with the atoms held. Those are the states that were stable in r²SCAN or might become so, and the hybrid hasn't tested any other charge. The valence-band top is the perfect cell's highest level, moved by r²SCAN's step from its k-point to the true top, and the gap of 2.6 eV is DD-RSH-CAM's by our DFT code. DD-RSH-CAM's share of exact exchange falls from 100% at short range to 16% at long range, which is the inverse of the crystal's electronic permittivity, and is half way between at 0.4 Å.", "As the Fermi level rises through the gap, the defect's charge goes from +2 to 0. (+2/0) lies 1.39 eV above the valence-band top and 1.19 eV below the conduction-band bottom. It takes more than one electron at once (negative U), and there the charge +1 lies 0.45 eV higher. No negative state was found to be stable in the gap.", "Counting from the valence-band top, the study from r²SCAN+rVV10's energies, in HSE06's gap of 2.0 eV, has (+2/0) at 0.87 eV. That puts (+2/0) 1.16 eV below HSE06's conduction-band bottom.", "At a charge of +2, its nearest Zn (at first 2.45 Å away) moves about 0.55 Å outwards, and its 3 nearest Cd (at first 2.64 Å away) move about 0.6 Å outwards. At a charge of 0, its nearest Zn (at first 2.45 Å away) moves about 0.55 Å outwards, and its 3 nearest Cd (at first 2.64 Å away) move about 0.65 Å inwards."]}, "run_times": {"this_property": ["Our DFT code, r²SCAN DFPT permittivity and Born charges with their ground state (12 atoms, 96 k-points, further k-points of its own for the field's response): 3.4 min on 4 vCPUs (Intel Xeon 6975P-C).", "Our DFT code, RPA@r²SCAN dielectric matrix at one q-point with its ground state (12 atoms, 4 k-points, 1,254 empty bands, 150 eV screening cutoff): 63 s on 16 vCPUs (AMD EPYC).", "Our DFT code, DD-RSH-CAM single point (12 atoms, 64 k-points): 3.2 min on 16 vCPUs (AMD EPYC).", "Our DFT code, r²SCAN single point, 2 runs (12 atoms): 9 s (36 k-points) and 20 s (128 k-points) on 4 vCPUs (AMD EPYC).", "Our DFT code, r²SCAN single point with band energies, 3 runs (12 atoms, 36 k-points): from 10 s (bands at 4 k-points) to 27 s (bands at 57 k-points) on 4 vCPUs (AMD EPYC), summing to 47 s.", "Our DFT code, HSE06 single point (12 atoms, 36 k-points): 69 s on 16 vCPUs (AMD EPYC).", "Our DFT code, r²SCAN single point with band energies (12 atoms, 64 k-points, bands at 4 k-points): 20 s on 4 vCPUs (AMD EPYC).", "Our DFT code, r²SCAN DFPT Γ-point phonons, permittivity and Born charges with their ground state (12 atoms, 72 k-points, 6×6×6 k-mesh for the density and further k-points of its own for the field's response): 2.7 min on 16 vCPUs (AMD EPYC).", "pydefect, finite-size charge corrections, 23 runs: 2 to 4 s each on 4 vCPUs (AMD EPYC), summing to 56 s.", "Its runs, timed or not, include those on the perfect crystal, and the semilocal search for the defect's structures."]}}